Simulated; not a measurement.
{"formula": "BiMgVO5", "space_group": "P2_1/c", "property": "surface energy and band edges", "of": {"face": "(1 0 -2)", "termination": "half a plane of O, with half a plane of O at 0.75 Å and Mg at 1.06 Å beneath it as cut"}, "method": {"name": "r²SCAN on a slab, with HSE06 for the band edges that are marked so", "program": "dft", "known_error": "In our tests on ten faces, ionisation energies were on average 0.4 eV off in HSE06 and 0.8 in r²SCAN, and up to 1.1 and 1.7 too low (MgO), and seven faces' affinities 0.3 and 0.4 eV off on average, and up to 0.9 and 1.2; the surface energy is untested."}, "notes": ["The band edges are the crystal's own, and leave out the face's states in the gap.", "The cut isn't flat, but goes round some atoms.", "The cut breaks 6.6 Bi–O (2.22 to 2.42 Å) and 6.6 Mg–O (2.11 to 2.14 Å) bonds per nm², for the two new faces together.", "The slab is bare and stoichiometric. A learned potential (PET-OMat) chose its cut and starting positions, from which r²SCAN relaxed it, with its middle held. A reconstruction may have been missed.", "The remaining notes are on the crystal's structure and ground state.", "With spin–orbit coupling a gap in r²SCAN is usually too narrow, so it needn't be nearer the real one than the gap without."], "caution": "The crystal's structure or ground state is in some doubt; see the notes after the results.", "values": {"surface_energy_J_per_m2": 0.71, "ionisation_energy_eV": 7.73, "electron_affinity_eV": 4.26, "ionisation_energy_hse06_eV": 8.24, "electron_affinity_hse06_eV": 3.84, "gap_at_face_eV": 3.13, "filled_surface_states_above_valence_top_eV": 0.34, "tensile_surface_stress_averaged_over_directions_N_per_m": 0.0, "outer_atoms_move_out_from_slab_middle_A": {"O": -0.17}}, "structure": {"cell": {"a": 5.31, "b": 11.605, "c": 7.847, "beta": 113.03}, "sites": [["Bi", "4e", 0.0656, 0.0947, 0.1796], ["Mg", "4e", 0.4491, 0.079, 0.8236], ["V", "4e", 0.1897, 0.6492, 0.9732], ["O", "4e", 0.1493, 0.1729, 0.6311], ["O", "4e", 0.2373, 0.0261, 0.9837], ["O", "4e", 0.2569, 0.5731, 0.1741], ["O", "4e", 0.2958, 0.5699, 0.8261], ["O", "4e", 0.3261, 0.7145, 0.5155]], "relaxed_in": "r²SCAN", "starting_structure": "a calculated one from the Materials Project", "slab": {"atoms": 160, "thickness_A": 18.4, "surface_cell": {"a": 10.45, "b": 11.61, "gamma": 90.0}}}, "ground_state": {"method": "r²SCAN", "program": "dft", "energy_above_hull_meV_per_atom": 0, "magnetic_order": "none"}, "notes_on_the_results": {"notes": ["The values leave out spin–orbit coupling, which takes the crystal's gap from 3.47 to 3.36 eV, and can move both band edges.", "Another cut of this face gives 0.67 J/m².", "The remaining notes are on the crystal's structure and ground state.", "Learned potentials relaxed some other structures of this formula and put them higher, and DFT didn't calculate them, so one may still be lower.", "The ground state's band edges weren't searched for again with spin–orbit coupling, so its gap with that may be too wide.", "Without spin–orbit coupling, a wide gap in r²SCAN of an oxide of Bi is typically within about 10% of the measured edge of absorption."]}, "run_times": {"this_property": ["The learned potential PET-OMat, first guess at the structure, which DFT may not use (32 atoms): 9 s on 4 vCPUs (AMD EPYC).", "The learned potential PET-OMat, screening and relaxations of candidate slabs, 3 runs (at most 128 atoms): from 82 s (1 face) to 20 min (15 faces) on 16 vCPUs, summing to 24 min.", "r²SCAN relaxation in a fixed cell, 8 runs (cell with vacuum): from 25 s (64 atoms, 12 k-points, 6 steps) to 2.8 min (160 atoms, 4 k-points, 7 steps) on 16 vCPUs, summing to 10 min.", "r²SCAN single point, 10 runs (cell with vacuum): from 21 s (96 atoms, 4 k-points) to 97 s (128 atoms, 6 k-points) on 16 vCPUs, summing to 9.0 min.", "r²SCAN single point, 5 runs (32 atoms): from 28 s (6 k-points, cell with vacuum) to 43 s (12 k-points, cell with vacuum) on 4 vCPUs (Intel Xeon), summing to 2.9 min.", "r²SCAN single point with band energies, 4 runs (cell with vacuum): from 70 s (64 atoms, 12 k-points, bands at 29 k-points) to 4.1 min (160 atoms, 4 k-points, bands at 12 k-points) on 16 vCPUs, summing to 8.6 min.", "r²SCAN single point with band energies, 2 runs (32 atoms, bands at 1 k-point): 18 s (12 k-points) and 25 s (24 k-points) on 4 vCPUs (Intel Xeon).", "HSE06 single point with band energies (32 atoms, 12 k-points, bands at 5 k-points): 41 s on 16 vCPUs (AMD EPYC).", "HSE06 single point, 4 runs (cell with vacuum): from 2.3 min (32 atoms, 6 k-points) to 7.1 min (96 atoms, 4 k-points) on 16 vCPUs (Intel Xeon), summing to 20 min.", "Together these used 20 vCPU-hours.", "These runs were for 4 cuts of its faces together."]}}